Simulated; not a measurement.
{"formula": "CuAu3GaAl", "space_group": "P2_1/m", "property": "Bader charges", "method": {"name": "r²SCAN, with Bader's analysis of the density", "program": "our DFT code", "known_error": "In our tests on over 100 crystals, our DFT code's and VASP's mean charges of an element differed by 0.01 e in the median, and by about 0.3 e at most, in perchlorates, where our DFT code's match a calculation with all the electrons."}, "notes": ["Sites are numbered by element in the order of the structure's list, and are given only where an element's atoms differ by 0.05 e or more.", "A Bader charge is not an oxidation state: in a salt it's usually smaller, and in an alloy it also counts how the atoms share the space.", "Our own script averages the atoms' charges, and gives any maximum of the density on a bond between two like atoms of a non-metal or metalloid to those atoms.", "Electrons between the atoms, as in an electride, count as an atom's unless the density has a maximum there.", "The values leave out spin–orbit coupling."], "structure": {"cell": {"a": 6.578, "b": 3.597, "c": 8.59, "beta": 107.82}, "sites": [["Cu", "2e", 0.014, 0.25, 0.1092], ["Au", "2e", 0.3153, 0.25, 0.9194], ["Au", "2e", 0.3363, 0.25, 0.3961], ["Au", "2e", 0.7479, 0.25, 0.3537], ["Ga", "2e", 0.676, 0.25, 0.8411], ["Al", "2e", 0.9754, 0.25, 0.6547]], "relaxed_in": "r²SCAN", "starting_structure": "a calculated one from the Alexandria database"}, "values": {"mean_charges_e": {"Cu": -0.01, "Au": -0.84, "Ga": 0.55, "Al": 1.96}, "charges_of_unlike_sites_e": {"Au1": -0.65, "Au2": -0.82, "Au3": -1.04}, "mean_basin_volumes_Å3": {"Cu": 12.6, "Au": 21.5, "Ga": 13.4, "Al": 6.2}}, "ground_state": {"method": "r²SCAN", "program": "our DFT code", "energy_above_hull_meV_per_atom": 59, "magnetic_order": "none"}, "run_times": {"this_property": ["Our DFT code, r²SCAN single point with Bader charges (12 atoms, 432 k-points): 15 s on 16 vCPUs (AMD EPYC)."]}}